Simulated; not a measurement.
{"formula": "InGaAs2", "space_group": "I-42d", "property": "point defect", "of": {"defect": "As on In's site"}, "method": {"name": "DD-RSH-CAM supercell at one k-point, with the atoms held where r²SCAN+rVV10 left them after a search in PBEsol, and corrected for its size", "program": "VASP 6.6.1, with our DFT code for the band gap and the permittivities, and pydefect 0.10.1 for the correction", "known_error": "This sort of defect wasn't checked systematically, but donors' levels deeper than 0.1 eV were 0.4 eV from measured ones on average, and anion vacancies' 0.2 eV."}, "notes": ["Those differ slightly, which adds to the error of any difference between the runs, and can by itself fail a check.", "Only the nearest neighbours are listed, so longer bonds may be left out."], "caution": "Some of these results are doubtful; see the notes after them.", "values": {"host_band_gap_eV": 0.99, "stable_charges": [2, 1, 0], "transition_levels": [{"charges": "+2/+1", "above_valence_band_eV": 0.37, "below_conduction_band_eV": 0.62}, {"charges": "+1/0", "above_valence_band_eV": 0.74, "below_conduction_band_eV": 0.26}]}, "structure": {"cell": {"a": 5.875, "c": 11.654}, "sites": [["In", "4a", 0, 0, 0], ["Ga", "4b", 0, 0, 0.5], ["As", "8d", 0.2757, 0.25, 0.125]], "relaxed_in": "r²SCAN+rVV10", "starting_structure": "a calculated one from the Alexandria database"}, "ground_state": {"method": "r²SCAN+rVV10", "program": "our DFT code", "energy_above_hull_meV_per_atom": 8, "magnetic_order": "none"}, "notes_on_the_results": {"notes": ["Charges from +2 to −4 were calculated, in a supercell of 48 atoms whose images lie 11.0 Å apart. There, at one mean-value k-point, away from Γ, VASP relaxed 23 defect structures with PBEsol, and then, with r²SCAN+rVV10, the best at each charge that the defect held. A relaxation stops, often at its first step in the second functional, once it is predicted to gain under 4 meV more in the first or 8 meV in the second, and that gain is counted. One that runs out of steps may have up to 50 meV left. The size correction (after Kumagai and Oba) uses a static permittivity of 13.8 to 13.9 by axis, from our DFT code's perturbation theory with r²SCAN. That functional gives this crystal a direct gap of only 0.53 eV, so the permittivity is a rough one, from a coarse k-mesh that avoids the points of high symmetry.", "VASP then ran DD-RSH-CAM on three of the defect's structures and on the perfect cell, with the atoms held. Those are the states that were stable in r²SCAN or might become so, and the hybrid hasn't tested any other charge. The valence-band top is the perfect cell's highest level, moved by r²SCAN's step from its k-point to the true top, and the gap of 1.0 eV is DD-RSH-CAM's by our DFT code. DD-RSH-CAM's share of exact exchange falls from 100% at short range to 8% at long range, which is the inverse of the crystal's electronic permittivity, and is half way between at 0.4 Å.", "As the Fermi level rises through the gap, the defect's charge goes from +2 to +1, then 0. (+2/+1) lies 0.37 eV above the valence-band top and 0.62 eV below the conduction-band bottom. (+1/0) lies 0.74 eV above the valence-band top and 0.26 eV below the conduction-band bottom. No negative state was found to be stable in the gap.", "Counting from the valence-band top, the study from r²SCAN+rVV10's energies, in HSE06's gap of 0.9 eV, has (+2/+1) at 0.16 eV; (+1/0) at 0.55 eV. That puts (+2/+1) 0.70 eV and (+1/0) 0.31 eV below HSE06's conduction-band bottom.", "At a charge of +2, it has 4 As at 2.50 Å, where In had 4 As at 2.63 Å. At a charge of +1, with one unpaired electron and 75% of the atoms' spin on five As, it has 4 As at 2.54 to 2.58 Å, where In had 4 As at 2.63 Å. At a charge of 0, it has 4 As at 2.59 to 2.66 Å, where In had 4 As at 2.63 Å.", "Not every starting structure settled in the search for a distortion that traps an electron at a charge of +2, so a lower state at a charge of +1 may have been missed.", "The remaining notes are on the crystal's structure and ground state.", "Only estimates put some other structures of this formula higher, so one may still be lower. They rest partly on a stored DFT result in our DFT code's r²SCAN, shifted by a fit to the scale of our DFT code's r²SCAN+rVV10, and partly on a structure that a learned potential relaxed, and DFT didn't.", "At its size, the gap in r²SCAN+rVV10 is typically 20 to 40% too narrow, by our tests, and can be under half the real one."]}, "run_times": {"this_property": ["Our DFT code, r²SCAN DFPT permittivity and Born charges with their ground state (8 atoms, 200 k-points, further k-points of its own for the field's response): 64 s on 16 vCPUs (AMD EPYC).", "Our DFT code, RPA@r²SCAN dielectric matrix at one q-point with its ground state (8 atoms, 4 k-points, 839 empty bands, 150 eV screening cutoff): 14 s on 16 vCPUs (AMD EPYC).", "Our DFT code, DD-RSH-CAM single point (8 atoms, 75 k-points): 49 s on 16 vCPUs (AMD EPYC).", "Our DFT code, r²SCAN single point, 2 runs (8 atoms): 7 s (75 k-points) and 13 s (200 k-points) on 4 vCPUs (AMD EPYC).", "Our DFT code, r²SCAN single point with band energies, 3 runs (8 atoms): from 10 s (5×5×5 k-mesh, bands at 4 k-points) to 21 s (147 k-points, bands at 70 k-points) on 4 vCPUs (AMD EPYC), summing to 42 s.", "Our DFT code, HSE06 single point (8 atoms, 75 k-points): 31 s on 16 vCPUs (AMD EPYC).", "Our DFT code, r²SCAN DFPT permittivity and Born charges with their ground state (8 atoms, 75 k-points): 9.6 min on 4 vCPUs (AMD EPYC).", "Our DFT code, r²SCAN DFPT Γ-point phonons with their ground state (8 atoms, 75 k-points): 8.4 min on 16 vCPUs (AMD EPYC).", "pydefect, finite-size charge corrections, 27 runs: 2 to 3 s each on 4 vCPUs (AMD EPYC), summing to 58 s.", "Its runs, timed or not, include those on the perfect crystal, and the semilocal search for the defect's structures."]}}